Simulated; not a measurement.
{"formula": "YNbO4", "space_group": "I4_1/a", "property": "point defect", "of": {"defect": "interstitial H"}, "method": {"name": "HSE06 supercell at one k-point, with the atoms held where r²SCAN left them after a search in PBEsol, and corrected for its size", "program": "VASP 6.6.1, with our DFT code for the band gap and the permittivities, and pydefect 0.10.1 for the correction", "known_error": "Hydrogen's levels were 0.09 eV from measured ones on average in eight semiconductors, though in wide gaps it came out deep where a shallow state is also seen."}, "notes": ["Charges from +1 to −1 were calculated, in a supercell of 60 atoms whose images lie 9.9 Å apart. There, at one mean-value k-point, away from Γ, VASP relaxed ten defect structures with PBEsol, and then, with r²SCAN, the best at each charge that the defect held. A relaxation stops, often at its first step in the second functional, once it is predicted to gain under 4 meV more in the first or 8 meV in the second, and that gain is counted. One that runs out of steps may have up to 50 meV left. The size correction (after Kumagai and Oba) uses a static permittivity of 14 to 21 by axis.", "Only its likeliest places were calculated, so a lower one may have been missed. Only the nearest neighbours are listed, so longer bonds may be left out.", "In such a compound of Nb, HSE06's gap may be too wide as well as too narrow, and the levels' depths err with it.", "The remaining notes are on the crystal's structure and ground state.", "A measured crystal that otherwise matches it is reported with a distortion to a lower symmetry, which the calculated one lacks.", "In a wide-gap oxide of Ti, V, Nb, Ta, Mo or W, the gap in r²SCAN is typically 0 to 15% below the measured edge of absorption, by our tests."], "caution": "Some of these results are doubtful; see the notes after them.", "structure": {"origin_choice": 2, "cell": {"a": 5.198, "c": 10.983}, "sites": [["Y", "4a", 0, 0.25, 0.125], ["Nb", "4b", 0, 0.25, 0.625], ["O", "16f", 0.1774, 0, 0.2853]], "relaxed_in": "r²SCAN", "starting_structure": "a calculated one from the Materials Project"}, "values": {"host_band_gap_eV": 5.46, "stable_charges": [1, -1], "further_charges_may_be_stable": true, "transition_levels": [{"charges": "+1/-1", "above_valence_band_eV": 4.13, "below_conduction_band_eV": 1.32}]}, "ground_state": {"method": "r²SCAN", "program": "our DFT code", "energy_above_hull_meV_per_atom": 0, "magnetic_order": "none"}, "notes_on_the_results": {"notes": ["VASP then ran HSE06 on three of the defect's structures and on the perfect cell, with the atoms held. Those are the states that were stable in r²SCAN or might become so, and the hybrid hasn't tested any other charge. The valence-band top is the perfect cell's highest level, moved by r²SCAN's step from its k-point to the true top, and the gap of 5.5 eV is HSE06's by our DFT code.", "As the Fermi level rises through the gap, the defect's charge goes from +1 to −1. (+1/−1) lies 4.13 eV above the valence-band top and 1.32 eV below the conduction-band bottom. It takes more than one electron at once, but there the charge 0 lies 0.08 eV higher, so near that a negative U isn't shown.", "Counting from the valence-band top, the study from r²SCAN's energies, in the same gap, has (+1/−1) at 4.04 eV.", "At a charge of +1, it has 1 O at 1.00 Å. At a charge of −1, it has 1 Nb at 1.85 Å, 2 O at 2.16 Å and 1 Y at 2.35 Å.", "Another form of this crystal is 3 meV per atom lower, so this one may be unstable to a distortion that this supercell can't hold."]}, "run_times": {"this_property": ["Our DFT code, r²SCAN single point (12 atoms, 75 k-points): 5 s on 4 vCPUs (AMD EPYC).", "Our DFT code, HSE06 single point with band energies (12 atoms, 32 k-points, bands at 3 k-points): 29 s on 16 vCPUs (AMD EPYC).", "Our DFT code, r²SCAN single point with band energies (12 atoms, 128 k-points, bands at 4 k-points): 8 s on 4 vCPUs (AMD EPYC).", "Our DFT code, r²SCAN DFPT Γ-point phonons, permittivity and Born charges with their ground state (12 atoms, 75 k-points, further k-points of its own for the field's response): 14 s on 16 vCPUs (AMD EPYC).", "pydefect, finite-size charge corrections, 12 runs: 2 to 4 s each on 4 vCPUs (AMD EPYC), summing to 37 s.", "Its runs, timed or not, include those on the perfect crystal, and the semilocal search for the defect's structures."]}}